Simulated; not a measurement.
{"formula": "Ti3PN2", "space_group": "P6_3/mmc", "property": "electric field gradients and quadrupole couplings", "method": {"name": "r²SCAN", "program": "dft", "known_error": "In our tests on 74 crystals, 83 quadrupole couplings of various elements lay typically 10% from the measured ones, and within 25% four times in five, though small ones can be far off."}, "notes": ["The gradients are for atoms at rest. Vzz is the tensor's principal value of largest size. A coupling is the size of eQVzz/h, for the isotope's tabulated quadrupole moment Q (Stone, IAEA, INDC(NDS)-0833, 2021). A site's number counts its element's sites in the structure's order."], "caution": "Some of these results are doubtful; see the notes after them.", "structure": {"cell": {"a": 3.093, "c": 16.228}, "sites": [["Ti", "2a", 0, 0, 0], ["Ti", "4f", "1/3", "2/3", 0.1434], ["P", "2b", 0, 0, 0.25], ["N", "4f", "1/3", "2/3", 0.5743]], "relaxed_in": "r²SCAN", "starting_structure": "a calculated one from the Open Quantum Materials Database"}, "values": {"sites": {"Ti1": {"Vzz_1e21_V_per_m2": 0.66, "asymmetry": 0.0, "isotope": "49Ti", "quadrupole_coupling_size_MHz": 3.91, "highest_NQR_line_MHz": 0.838}, "Ti2": {"Vzz_1e21_V_per_m2": 0.05, "asymmetry": 0.0, "isotope": "49Ti", "quadrupole_coupling_size_MHz": 0.3, "highest_NQR_line_MHz": 0.064}, "P": {"Vzz_1e21_V_per_m2": -3.18, "asymmetry": 0.0}, "N": {"Vzz_1e21_V_per_m2": -0.1, "asymmetry": 0.0, "Vzz_axis": "along c", "isotope": "14N", "quadrupole_coupling_size_MHz": 0.051, "highest_NQR_line_MHz": 0.038}}}, "ground_state": {"method": "r²SCAN", "program": "dft", "energy_above_hull_meV_per_atom": 88, "magnetic_order": "none"}, "notes_on_the_results": {"notes": ["At N, a coarser mesh of k-points changes the gradient by 25%.", "By Löwdin's projections, N's p orbital along the axis of Vzz holds 1.43 electrons, and the two across it 1.43 each on average. These counts move charge from anions to cations, so they compare only between sites with like neighbours, and to about 0.03 electron. In our tests an imbalance of under 0.2 electron followed the gradient poorly.", "At Ti1, Ti2 and P, a coarser mesh of k-points may change the gradient by up to a quarter, or by 0.04 × 10²¹ V/m² where it is small."]}, "run_times": {"this_property": ["r²SCAN single point with electric field gradients (12 atoms, 1,764 k-points): 11 s on 16 vCPUs (Intel Xeon).", "r²SCAN single point with electric field gradients (12 atoms, 768 k-points): 15 s on 4 vCPUs (Intel Xeon).", "r²SCAN single point (12 atoms, 768 k-points): 30 s on 4 vCPUs (Intel Xeon).", "Together these used 5.9 vCPU-minutes."]}}